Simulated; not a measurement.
{"formula": "NbCuIn2", "space_group": "P4/mmm", "property": "plasma frequency and Fermi velocity", "method": {"name": "r²SCAN", "program": "The DFT code and BoltzTraP2 26.3.1", "known_error": "In our tests on 28 metals, its plasma frequencies missed the measured ones by 13% in the median and were mostly too high, most of all in the magnets Fe and FeSn, at 1.7 and 2.6 times the measured."}, "notes": ["BoltzTraP2 interpolated the bands from 252 irreducible k-points. The sums over the Fermi surface are at 300 K, without spin–orbit coupling. The plasma frequency is Drude's, unscreened. All electrons are taken to have one mean free path λ, which isn't calculated. Correlations that make electrons heavier are left out."], "structure": {"cell": {"a": 4.233, "c": 4.014}, "sites": [["Nb", "1a", 0, 0, 0], ["Cu", "1c", 0.5, 0.5, 0], ["In", "2e", 0, 0.5, 0.5]], "relaxed_in": "r²SCAN", "starting_structure": "a calculated one from the Alexandria database"}, "values": {"plasma_frequency_eV": 4.28, "rms_fermi_velocity_1e5_m_per_s": 7.35, "resistivity_times_mean_free_path_1e-16_ohm_m2": 21.1, "lowest_plasma_frequency_eV": 4.23, "highest_plasma_frequency_eV": 4.36, "resistivity_times_mean_free_path_along_best_axis_1e-16_ohm_m2": 21.0, "resistivity_times_mean_free_path_along_worst_axis_1e-16_ohm_m2": 21.2}, "ground_state": {"method": "r²SCAN", "program": "dft", "energy_above_hull_meV_per_atom": 73, "magnetic_order": "none"}, "notes_on_the_results": {"notes": ["The plasma frequency is 4.23 eV in the ab plane and 4.36 along c, with a root mean square of 4.28. On their own k-mesh, these sums have 0.23 states per eV and atom at the Fermi level.", "The resistivity times λ is 21.2 × 10⁻¹⁶ Ω m² in the ab plane and 21.0 along c, with a harmonic mean of 21.1."]}, "run_times": {"this_property": ["r²SCAN single point with band energies, 3 runs (4 atoms, 588 k-points): from 8 s (bands at 105 k-points) to 20 s (bands at 320 k-points) on 4 vCPUs, summing to 37 s.", "BoltzTraP2, band interpolation and Boltzmann transport, 2 runs (4 atoms, 3 bands): 8 s (252 irreducible k-points) and 9 s (105 irreducible k-points) on 4 vCPUs (AMD EPYC).", "Together these used 3.6 vCPU-minutes."]}}